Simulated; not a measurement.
{"material": "amorphous Ge₂₉Sb₁₂Se₃₇S₂₂", "family": "infrared chalcogenide glasses", "design": {"base": "Se", "second": "Ge", "second_percent": 29, "third": "S", "third_percent": 22, "fourth": "Sb", "fourth_percent": 12}, "nominal_atomic_percent": {"Ge": 29.0, "S": 22.0, "Sb": 12.0, "Se": 37.0}, "method": "One cell of this glass, which learned potentials quenched from the melt and DFT then relaxed. One cell's values scatter about the glass's. The melts were cooled under a load, which was chosen to bring six trial glasses near their measured densities. So fast a quench leaves more disorder than a real glass has, and the composition may really crystallise or unmix. VASP then calculated the cells in r²SCAN+rVV10 at one k-point, without spin. A learned potential proposes how the ions follow a strain or a field, and directions in which it slides are pinned. That can leave one cell's modulus a fifth too high. The moduli are Voigt's averages, an upper bound. Neighbours are counted within 0.4 Å of the sum of their covalent radii but not across four-membered rings, and their means are over the atoms. The mean bond length averages each kind of bond's median. The formation energy is from the elements' crystals and molecules, with no correction. The electrons' responses are plain r²SCAN's. The spectrum is of independent electrons on a finer mesh, with the empty bands raised by HSE06's shift. Tauc's line is fitted where α is 100,000 to 400,000 per cm. The index is at 1550 nm, from that spectrum alone. The index leaves out the defects' absorption, below the Tauc gap or under 0.25 eV in r²SCAN. A nearly gapless cell's index can be a fifth from the others'.", "check_against_measurements": {"summary": "Against measurements on chalcogenide films and glasses, this method's mean error, and its root-mean-square error in a change, were: density 3% low and 4% (32 cases, and 1 with no value); Young's modulus 14% low and 20% (32 cases); index 7% high and 11% (18 cases); dielectric constant κ 4% high and 24% (8 cases, and 2 with no value); Tauc gap 22% low and 29% (27 cases). Over amorphous materials of all sorts, they were 1% high and 2% for 50 bond lengths, and 1% high and 13% for 53 coordination numbers. Between like materials the Tauc gap did no better than predicting no change. There were too few cases to judge dielectric constant κ. No formation energy or thermal conductivity was compared.", "properties": {"density": {"bar": "met", "least_change_taken_as_resolved": "10%"}, "Young's modulus": {"bar": "missed, with an error in a change of 20%, against a bar of 13% and 44% for predicting no change", "least_change_taken_as_resolved": "22%"}, "refractive index": {"bar": "missed, with an error in a change of 11%, against a bar of 3.5% and 22% for predicting no change", "least_change_taken_as_resolved": "13%"}, "mean bond length": {"bar": "missed, with an error in a change of 2.7% among films, against a bar of 2% and 22% for predicting no change", "least_change_taken_as_resolved": "4%"}, "mean coordination number": {"bar": "missed, with an error in a change of 13% (15% among films), against a bar of 10% and 69% for predicting no change", "least_change_taken_as_resolved": "17%"}}, "failed": {"Tauc gap, between like materials": "an error in a change of 29%, against a bar of 9% and 24% for predicting no change"}}, "atoms_in_the_cell": {"Ge": 29, "S": 22, "Sb": 12, "Se": 37}, "density_g_per_cm3": 4.246, "youngs_modulus_gpa": 19.84, "mean_coordination": 2.68, "mean_bond_length_angstrom": 2.411, "formation_energy_ev_per_atom": -0.192, "static_dielectric_constant": 13.941, "refractive_index": 2.837, "tauc_gap_ev": 1.344, "bulk_modulus_gpa": 16.822, "shear_modulus_gpa": 7.611, "electronic_dielectric_constant": 7.883, "hse06_gap_between_levels_at_gamma_ev": 1.245, "failures": [], "structure_from_the_learned_potential": {"cubic_cell_side_angstrom": 14.017, "positions_angstrom": {"Ge": [[0.209, 12.2, 5.496], [13.007, 6.732, 13.608], [3.006, 11.222, 11.078], [8.57, 2.77, 8.532], [7.254, 9.857, 3.402], [2.899, 10.893, 6.083], [13.767, 1.254, 9.666], [4.931, 0.561, 0.095], [9.334, 10.516, 6.142], [10.948, 1.824, 1.592], [0.044, 2.768, 2.762], [0.648, 4.303, 10.611], [8.716, 13.414, 8.099], [6.046, 2.037, 6.24], [12.304, 8.946, 0.305], [11.226, 3.042, 4.926], [3.272, 1.122, 2.766], [2.988, 7.769, 4.311], [5.294, 11.834, 9.106], [8.494, 4.613, 6.928], [10.699, 5.661, 2.44], [10.59, 11.961, 12.698], [8.635, 5.805, 10.19], [0.982, 8.176, 2.044], [13.093, 13.005, 2.448], [5.137, 8.913, 11.933], [13.766, 12.845, 11.462], [6.222, 12.09, 5.635], [3.114, 5.429, 12.322]], "S": [[6.424, 12.851, 0.212], [2.181, 3.285, 2.381], [0.797, 1.496, 7.676], [6.954, 9.132, 1.281], [4.373, 12.506, 6.874], [3.554, 13.074, 10.028], [7.21, 10.536, 6.916], [2.156, 7.469, 12.08], [0.458, 6.177, 1.173], [11.058, 0.084, 2.975], [0.168, 9.947, 0.969], [4.047, 5.769, 4.362], [12.429, 13.112, 13.233], [4.143, 10.881, 12.924], [1.541, 3.88, 12.643], [0.353, 0.842, 3.966], [9.89, 3.271, 2.92], [10.039, 1.272, 7.898], [5.533, 11.284, 3.681], [8.348, 5.786, 1.496], [13.074, 4.288, 4.013], [10.759, 6.511, 9.895]], "Sb": [[13.748, 8.259, 8.556], [10.901, 8.824, 8.969], [2.333, 4.196, 5.086], [6.819, 12.291, 11.612], [8.397, 13.711, 1.559], [13.526, 5.679, 7.441], [6.338, 3.648, 13.648], [6.276, 6.979, 2.349], [2.768, 3.688, 9.031], [13.086, 0.537, 6.155], [14.011, 6.823, 11.128], [9.189, 7.506, 13.894]], "Se": [[7.344, 0.154, 5.303], [10.351, 8.43, 6.428], [9.418, 1.378, 13.859], [12.469, 13.313, 9.524], [7.219, 7.832, 4.609], [3.691, 2.062, 5.867], [5.16, 1.846, 12.146], [2.764, 13.93, 0.603], [7.395, 6.282, 8.211], [12.539, 11.268, 4.159], [0.626, 7.855, 4.395], [11.371, 9.731, 12.233], [4.006, 8.822, 6.158], [10.845, 8.534, 2.066], [10.61, 12.118, 7.233], [9.201, 11.118, 3.85], [12.591, 3.186, 10.321], [3.336, 8.632, 2.118], [2.176, 11.889, 4.095], [8.963, 3.5, 10.716], [6.303, 1.99, 8.583], [4.053, 9.65, 9.578], [7.355, 6.453, 12.04], [4.475, 5.038, 10.431], [1.159, 0.715, 11.515], [9.274, 13.065, 11.0], [13.056, 2.376, 0.67], [2.162, 5.755, 7.498], [11.019, 5.393, 13.791], [7.435, 9.852, 11.646], [10.488, 5.259, 5.845], [0.995, 11.034, 7.451], [7.074, 3.874, 5.16], [5.686, 2.031, 1.834], [0.706, 10.692, 11.359], [4.424, 5.343, 0.259], [9.513, 11.518, 0.709]]}}, "structure_relaxed_by_dft": {"cubic_cell_side_angstrom": 14.118, "positions_angstrom": {"Ge": [[0.21, 12.545, 5.626], [13.131, 6.648, 13.636], [2.884, 11.241, 11.321], [8.491, 2.84, 8.563], [7.214, 9.884, 3.478], [2.778, 10.979, 6.235], [14.109, 1.219, 9.809], [5.022, 0.84, 0.002], [9.284, 10.59, 6.18], [11.11, 1.835, 1.476], [0.133, 2.752, 2.638], [0.903, 4.416, 10.836], [8.511, 13.584, 7.986], [6.021, 2.051, 6.244], [12.474, 8.868, 0.273], [11.19, 2.875, 4.84], [3.081, 1.143, 2.769], [2.947, 7.732, 4.487], [5.231, 11.867, 9.347], [8.514, 4.648, 6.923], [10.75, 5.652, 2.442], [10.661, 11.864, 13.016], [8.685, 5.932, 10.183], [0.959, 8.07, 2.104], [13.281, 13.101, 2.345], [5.16, 9.148, 12.215], [13.399, 12.721, 11.444], [6.121, 12.108, 5.743], [3.347, 5.528, 12.468]], "S": [[6.423, 13.122, 0.043], [2.24, 3.478, 2.368], [1.294, 1.542, 7.983], [6.839, 9.139, 1.38], [4.335, 12.526, 7.064], [3.527, 13.116, 10.306], [7.172, 10.59, 7.012], [2.309, 7.526, 12.526], [0.344, 6.094, 1.255], [11.319, 0.185, 2.943], [0.21, 9.875, 1.033], [4.089, 5.784, 4.699], [12.544, 12.812, 13.651], [4.0, 10.973, 13.203], [1.892, 3.854, 12.775], [0.734, 0.79, 3.555], [9.954, 3.274, 2.761], [9.906, 1.295, 7.935], [5.489, 11.314, 3.758], [8.372, 5.883, 1.55], [13.153, 4.07, 4.046], [10.838, 6.459, 9.744]], "Sb": [[13.78, 7.962, 8.224], [11.067, 8.787, 8.888], [2.308, 4.13, 5.085], [7.14, 12.622, 11.528], [8.346, 13.938, 1.427], [13.363, 5.342, 7.585], [6.72, 3.76, 13.613], [6.254, 6.947, 2.462], [2.92, 3.808, 9.163], [13.48, 0.842, 6.577], [0.259, 7.015, 11.24], [9.258, 7.703, 14.104]], "Se": [[7.316, 0.057, 5.413], [10.379, 8.524, 6.369], [9.613, 1.325, 13.824], [12.689, 13.73, 8.825], [7.101, 7.901, 4.735], [3.707, 1.978, 5.799], [5.403, 2.042, 12.119], [2.824, 0.223, 0.44], [7.432, 6.361, 8.179], [12.663, 11.575, 4.295], [0.583, 7.728, 4.469], [11.326, 9.611, 12.393], [3.861, 8.884, 6.342], [10.959, 8.616, 2.044], [10.463, 12.304, 7.19], [9.17, 11.135, 3.872], [12.973, 3.281, 10.382], [3.316, 8.526, 2.265], [2.196, 12.068, 4.255], [8.973, 3.605, 10.723], [6.205, 2.103, 8.597], [4.054, 9.676, 9.841], [7.468, 6.723, 11.99], [4.546, 5.416, 10.432], [0.892, 0.425, 11.816], [9.697, 13.028, 11.165], [13.177, 2.525, 0.534], [1.939, 5.625, 7.515], [10.99, 5.524, 13.89], [7.451, 10.131, 11.747], [10.521, 5.206, 5.797], [0.891, 11.276, 7.585], [7.157, 3.806, 5.13], [6.051, 2.234, 1.649], [0.631, 10.634, 11.37], [4.761, 5.412, 0.222], [9.323, 11.565, 0.779]]}}, "run_times": ["melt and quench on a learned NEP in LAMMPS, and an anneal on PET-MAD-S 1.6, 6 runs (100 atoms): 859 to 1,328 s each on 4 vCPUs (AMD EPYC).", "r²SCAN+rVV10 relaxation in VASP, 6 runs (100 atoms): 826 to 1,660 s each on 16 vCPUs (AMD EPYC, Intel Xeon).", "r²SCAN response to a field in VASP, 4 runs (100 atoms): 1,009 to 3,182 s each on 16 vCPUs (AMD EPYC, Intel Xeon).", "r²SCAN+rVV10 force constants in VASP, 4 runs (100 atoms): 381 to 852 s each on 16 vCPUs (AMD EPYC, Intel Xeon).", "r²SCAN+rVV10 elastic constants in VASP, 6 runs (100 atoms): 584 to 1,120 s each on 16 vCPUs (AMD EPYC, Intel Xeon).", "HSE06 levels in VASP, 4 runs (100 atoms): 148 to 245 s each on 16 vCPUs (AMD EPYC, Intel Xeon).", "r²SCAN optical spectrum in VASP, 4 runs (100 atoms): 430 to 660 s each on 16 vCPUs (AMD EPYC, Intel Xeon)."]}